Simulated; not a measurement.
{"reaction": "[Co(H₂O)₆]²⁺ + NO₂⁻ ⇌ [Co(NO₂)(H₂O)₄]⁺ + 2 H₂O", "what": "Binding of NO₂⁻, to give Co(II) with 1 × nitrite, at a net charge of +1", "ligand": {"name": "nitrite", "as_a_neutral_molecule": "HNO₂", "SMILES_without_its_movable_protons,_and_with_its_donors_numbered": "[O-:1][N:3]=[O:2]"}, "about": "An equilibrium in water at 25 °C and infinite dilution, of the sort that decides what wet etches, cleans and polishes dissolve and keep in solution. A complex here has one central atom, and is given in its lowest form found, with whatever number of bound waters that has. Ions and ligands are crossed to fill series, so many of these species would really precipitate, polymerise or react further, or form too slowly to be seen, and none of that is considered.", "series": ["Binding of NO₂⁻, to give M(II) with 1 × nitrite, at a net charge of +1", "Binding of L, with a charge of −1, to give Co(II) with 1 × L, at a net charge of +1", "Binding of NO₂⁻, to give Co(II) with n × nitrite, at a net charge of +2 − n"], "method": {"solvent": "There are two models of the water, both inside a continuum. The fuller one gives each solute 12 explicit outer waters, beyond any that are bound to its centre. The other has no outer waters. The continuum has no hydrogen bonds, and hydrates small or highly charged ions too weakly, so without outer waters a reaction that neutralises charge is often too favourable by many powers of ten.", "structures": "The learned potential OrbMol-v2, with a cheap continuum and corrections from DFT, searched the number of bound waters, the donors, the protons' places, the shape and the conformation. The lowest forms were then relaxed in B3LYP-D4 by PySCF, in C-PCM water with SMD's radii, with def2-SVP on H to F, def2-TZVP on heavier atoms (less the main groups' f functions), and diffuse functions on N, chalcogens and halogens. They were ranked by their free energy in ωB97M-V, the main method, less 8 kJ/mol for each bound water, which is our estimate of its gain from outer waters. The lowest was given outer waters, as were any close second and any likely form with one or two more bound waters, which may last only among outer ones. The lowest of those was then taken, by that method and the potential's vibrations, or by DFT's own where those were in doubt. It's used in every method. The model with no outer waters uses the form from which that cluster was begun, which needn't be its own lowest. Except under its clusters, a species is described below as it is with no outer waters.", "outer_waters": "The learned potential searched about 250 arrangements of the outer waters on that form, and B3LYP-D4 relaxed the whole of the likeliest cluster in which the solute keeps its protons and ligands. Its vibrations are from one-sided differences of DFT's forces, less the potential's estimate of their anharmonic error. A solute X has the chemical potential of X(H₂O)₁₂, less that of (H₂O)₁₂ at a twelfth of the liquid's concentration. One minimum so stands for the liquid's many arrangements. Bound waters may come off as it relaxes, which leaves more than 12 outer ones, and those further ones are subtracted at water's own chemical potential. The solute's conformation isn't searched again among the waters, so it may keep an inner hydrogen bond that they would really open. A free ligand, or an ion with only water's ligands, usually has the mean of two or three independent searches. Any CCSD(T) value with outer waters is ωB97M-V's, plus what CCSD(T) changes in the reaction without them, in which each proton is for this counted as H₃O⁺ less H₂O. There is none if a species has another form among the waters.", "free_energies": "All methods share the terms for nuclear motion: a rigid rotor with B3LYP-D4's unscaled harmonic vibrations, from differences of its forces, with Grimme's free-rotor entropy for modes under about 100 cm⁻¹. Small imaginary wavenumbers, which waters' nearly free turns often give, count as real. The terms include the spin's multiplicity and the symmetry number, which for a complex and its clusters is that of its donors on the nearest ideal polyhedron, halved if it's chiral and its ligand isn't. A linear complex has the whole molecule's, if that is larger. Other forms, conformers and orbital degeneracy aren't counted. Solutes are at 1 mol/L, and water is the pure liquid.", "energies": "Final energies are single points by PySCF, in the def2-TZVPD basis with density fitting, in SMD's continuum of water at 25 °C, with SMD18's radii for Br and I and at least 2 Å for each metal. Elements past Kr have def2's scalar-relativistic core potentials, and there is no other relativity, no spin–orbit coupling and no counterpoise correction. The second continuum is C-PCM, with 1.2 times the van der Waals radii (1.32 Å for H, and at least 2.4 Å for metals) and no surface tensions. The values in a vacuum are on the same structures. There most ions with two or more negative charges don't bind their last electrons, which only the basis holds in. Open shells are unrestricted. Several fillings of the centre's open shell were tried where its levels lie close.", "water": "With outer waters, a water molecule's chemical potential is the step from (H₂O)₁₂ to (H₂O)₁₃, by the means of about 16 searches of each. Without them, it's that of one molecule in the continuum, at 55.34 mol/L.", "properties": "Charges, spins and Wiberg's bond orders are of ωB97M-V's orbitals in SMD, in intrinsic atomic orbitals that are built on the free atoms' Hartree–Fock orbitals. The frontier levels are that calculation's too, where the lowest empty one is often a diffuse state, and the dipole is about the centre of mass.", "tests": "Of 464 species that were searched again with twice the starts, 13 came out over 14 kJ/mol lower with outer waters, which is 2.5 powers of ten in a constant, and 13 as much higher. The largest fall was 25 kJ/mol. Of 925 searches of outer waters on ions that had several, 1 ended over 25 kJ/mol above their middle one, or the lower of two. Such a stray is left out, but wouldn't be noticed in a complex with a ligand, which nearly always has only one. In 189 reactions with no outer waters, ωB97M-V/def2-QZVPPD was 2.9 kJ/mol from the main method on average (4.2% of their free energies' mean size). In 189 reactions with no outer waters, ωB97M-V by Psi4 was 0.9 kJ/mol from the main method on average (1.3% of their free energies' mean size).", "runs": "The runs below include those on rival forms, whose warnings needn't apply to the forms that are used."}, "results": [{"model": "with 12 outer waters", "equation": "[Co(H₂O)₆]²⁺ + NO₂⁻ ⇌ [Co(NO₂)(H₂O)₄]⁺ + 2 H₂O", "known_error": "Against 553 binding constants that were measured, or follow from measured constants, ωB97M-V's values with 12 outer waters were 2.5 powers of ten off on average (50% of their mean size), with a mean error of +1.8. The other methods' average misses were: PBE0-D3(BJ) 3.3, r²SCAN-D4 2.9, CCSD(T) 2.5 (on 131). Between like-charged cases that differ only in the ion or the ligand, the 2741 changes were off by 67% of their measured mean size, and 92% of the 1754 of a power of ten or more had the right sign. Within one oxidation state, the 2708 changes were off by 67% of their measured mean size, and 92% of the 1736 of a power of ten or more had the right sign. The check of ωB97M-V, whose marks were 2 powers of ten, 50% and 85%, was missed. For the 172 with a ligand that we class, like this one, as binding by two donors, the mean error was +2.3, with a standard deviation of 1.8. For the 137 with this case's charges, the mean error was +1.3, with a standard deviation of 2.0. For the 52 with this ion, the mean error was +2.8, with a standard deviation of 2.4. For the 2 with this ligand, the mean error was +1.4.", "scatter": "Independent searches of one solute's outer waters scatter by about 6 kJ/mol, which here is a standard deviation of about 1.3 in the value.", "log₁₀ K of binding": {"ωB97M-V": 1.7, "PBE0-D3(BJ)": 3.0, "r²SCAN-D4": 2.9}, "agreement": "The 3 methods agree in sign, and span 1.3, or 76% of ωB97M-V's value. They share the structures and the model of the water, whose errors aren't in that spread."}, {"model": "with no outer waters", "equation": "[Co(H₂O)₆]²⁺ + NO₂⁻ ⇌ [Co(NO₂)(H₂O)₄]⁺ + 2 H₂O", "known_error": "Against 553 binding constants that were measured, or follow from measured constants, ωB97M-V's values with no outer waters were 9.3 powers of ten off on average (185% of their mean size), with a mean error of +9.3. The other methods' average misses were: PBE0-D3(BJ) 10.0, r²SCAN-D4 10.1, LC-ωPBE-D3(BJ) 10.4, CCSD(T) 9.1 (on 188). Between like-charged cases that differ only in the ion or the ligand, the 2741 changes were off by 121% of their measured mean size, and 93% of the 1754 of a power of ten or more had the right sign. Within one oxidation state, the 2708 changes were off by 120% of their measured mean size, and 93% of the 1736 of a power of ten or more had the right sign. The check of ωB97M-V, whose marks were 2 powers of ten, 50% and 85%, was missed. For the 172 with a ligand that we class, like this one, as binding by two donors, the mean error was +9.8, with a standard deviation of 4.6. For the 137 with this case's charges, the mean error was +7.7, with a standard deviation of 4.2. For the 52 with this ion, the mean error was +7.8, with a standard deviation of 5.1. For the 2 with this ligand, the mean error was +3.7.", "log₁₀ K of binding": {"ωB97M-V": 4.6, "PBE0-D3(BJ)": 4.5, "r²SCAN-D4": 5.6, "LC-ωPBE-D3(BJ)": 4.8}, "agreement": "The 4 methods agree in sign, and span 1.1, or 24% of ωB97M-V's value. They share the structures and the model of the water, whose errors aren't in that spread.", "in_another_continuum": {"ωB97M-V in C-PCM": 6.7}}], "free_energy's_parts_kJ_per_mol": {"ωB97M-V energy in a vacuum": -797.5, "ωB97M-V SMD solvation": 785.4, "B3LYP-D4 nuclear motion, with spin and symmetry": -14.4, "total with no outer waters": -26.5, "ωB97M-V change to the model with outer waters": 17.0, "total with 12 outer waters": -9.5}, "species": [{"species": "[Co(H₂O)₆]²⁺", "spin": "quartet", "spins_tried": ["quartet"], "ωB97M-V_⟨S²⟩": 3.754, "coordination_number": 6, "shape": "octahedral", "bonds_to_the_centre": [{"donor": "H₂O", "B3LYP-D4_lengths_Å": [2.112, 2.113, 2.113, 2.126, 2.126, 2.126], "ωB97M-V_bond_orders": [0.16, 0.16, 0.16, 0.16, 0.16, 0.16]}], "ωB97M-V_charges_e": {"Co": 1.44, "H₂O, on average": 0.09}, "ωB97M-V_spin_on_the_centre": 2.8, "most_positive_proton": {"on": "O", "ωB97M-V_charge_e": 0.436, "B3LYP-D4_bond_length_Å": 0.971}, "ωB97M-V_levels_eV": {"highest filled": -10.672, "lowest empty": 0.311}, "ωB97M-V_dipole_D": 8.37, "ωB97M-V_SMD_solvation_energy_kJ_per_mol": -928.8, "B3LYP-D4_zero_point_energy_kJ_per_mol": 384.8, "B3LYP-D4_symmetric_stretch_of_the_bonds_to_the_centre_cm⁻¹": 346, "symmetry_number": 24, "searched": {"relaxations by the learned potential": 396, "constitutions ranked by DFT": 13, "forms that DFT began to relax": 12}, "other_forms": [{"form": "[Co(H₂O)₅]²⁺", "spin": "quartet", "shape": "trigonal bipyramidal", "donors": {"H₂O": 5}, "free_energy_above_it_with_no_outer_waters_kJ_per_mol": {"ωB97M-V": 27.5, "PBE0-D3(BJ)": 23.6, "r²SCAN-D4": 29.8, "LC-ωPBE-D3(BJ)": 21.7}}], "its_clusters_with_outer_waters": [{"hydrogen_bonds_given_to_the_outer_waters": 12, "hydrogen_bonds_taken_from_them": 6, "ωB97M-V_charge_on_them_e": 0.52, "B3LYP-D4_bonds_to_the_centre_Å": {"H₂O": [2.138, 2.142, 2.143, 2.153, 2.156, 2.156]}, "ωB97M-V_chemical_potential_less_that_with_no_outer_waters_kJ_per_mol": -12.3}, {"hydrogen_bonds_given_to_the_outer_waters": 12, "hydrogen_bonds_taken_from_them": 3, "ωB97M-V_charge_on_them_e": 0.63, "B3LYP-D4_bonds_to_the_centre_Å": {"H₂O": [2.072, 2.134, 2.137, 2.148, 2.15, 2.172]}, "ωB97M-V_chemical_potential_less_that_with_no_outer_waters_kJ_per_mol": -23.4}, {"hydrogen_bonds_given_to_the_outer_waters": 12, "hydrogen_bonds_taken_from_them": 4, "ωB97M-V_charge_on_them_e": 0.59, "B3LYP-D4_bonds_to_the_centre_Å": {"H₂O": [2.073, 2.13, 2.151, 2.156, 2.162, 2.167]}, "ωB97M-V_chemical_potential_less_that_with_no_outer_waters_kJ_per_mol": -14.9}]}, {"species": "NO₂⁻", "spin": "singlet", "ωB97M-V_most_negative_donor's_charge_e": -0.6, "ωB97M-V_levels_eV": {"highest filled": -8.761, "lowest empty": 1.874}, "ωB97M-V_dipole_D": 0.68, "ωB97M-V_SMD_solvation_energy_kJ_per_mol": -277.5, "B3LYP-D4_zero_point_energy_kJ_per_mol": 20.8, "symmetry_number": 2, "searched": {"relaxations by the learned potential": 132, "constitutions ranked by DFT": 1, "forms that DFT began to relax": 2}, "its_clusters_with_outer_waters": [{"hydrogen_bonds_given_to_the_outer_waters": 0, "hydrogen_bonds_taken_from_them": 5, "ωB97M-V_charge_on_them_e": -0.32, "ωB97M-V_chemical_potential_less_that_with_no_outer_waters_kJ_per_mol": 7.4}, {"hydrogen_bonds_given_to_the_outer_waters": 0, "hydrogen_bonds_taken_from_them": 5, "ωB97M-V_charge_on_them_e": -0.29, "ωB97M-V_chemical_potential_less_that_with_no_outer_waters_kJ_per_mol": 0.9}, {"hydrogen_bonds_given_to_the_outer_waters": 0, "hydrogen_bonds_taken_from_them": 5, "ωB97M-V_charge_on_them_e": -0.32, "ωB97M-V_chemical_potential_less_that_with_no_outer_waters_kJ_per_mol": 3.1}]}, {"species": "[Co(NO₂)(H₂O)₄]⁺", "spin": "quartet", "spins_tried": ["quartet"], "ωB97M-V_⟨S²⟩": 3.755, "coordination_number": 6, "shape": "distorted octahedral", "opposite_each_other": ["H₂O and H₂O", "H₂O and O of NO₂", "H₂O and O of NO₂"], "bonds_to_the_centre": [{"donor": "O of NO₂", "B3LYP-D4_lengths_Å": [2.173, 2.174], "ωB97M-V_bond_orders": [0.18, 0.18]}, {"donor": "H₂O", "B3LYP-D4_lengths_Å": [2.102, 2.104, 2.107, 2.107], "ωB97M-V_bond_orders": [0.17, 0.15, 0.15, 0.16]}], "ωB97M-V_charges_e": {"Co": 1.38, "NO₂": -0.75, "H₂O, on average": 0.09}, "ωB97M-V_spin_on_the_centre": 2.8, "most_positive_proton": {"on": "O", "ωB97M-V_charge_e": 0.439, "B3LYP-D4_bond_length_Å": 0.971}, "ωB97M-V_levels_eV": {"highest filled": -10.021, "lowest empty": 0.513}, "ωB97M-V_dipole_D": 11.83, "ωB97M-V_SMD_solvation_energy_kJ_per_mol": -359.3, "B3LYP-D4_zero_point_energy_kJ_per_mol": 285.7, "symmetry_number": 2, "searched": {"relaxations by the learned potential": 176, "constitutions ranked by DFT": 25, "forms that DFT began to relax": 9}, "other_forms": [{"form": "[Co(NO₂)(H₂O)₅]⁺", "spin": "quartet", "shape": "octahedral", "donors": {"N of NO₂": 1, "H₂O": 5}, "free_energy_above_it_with_no_outer_waters_kJ_per_mol": {"ωB97M-V": 10.6, "PBE0-D3(BJ)": 3.8, "r²SCAN-D4": 2.0, "LC-ωPBE-D3(BJ)": 8.2}}], "B3LYP-D4_harmonic_wavenumbers_cm⁻¹": "52 75 109 118 124 130 133 140 147 152 162 188 215 236 296 306 332 349 362 381 399 402 403 576 590 602 615 890 1267 1384 1584 1586 1586 1587 3747 3749 3750 3751 3823 3823 3824 3826", "B3LYP-D4_atoms_Å": "Co 0.000 0.000 0.000; O 0.695 0.701 -1.937; N 1.907 0.463 -1.714; O 2.097 -0.021 -0.570; O -0.117 -1.990 -0.668; O -0.061 -0.662 2.000; O 0.030 2.020 0.600; O -2.100 0.128 -0.004; H 0.722 -2.413 -0.913; H -0.571 -2.618 -0.083; H 0.750 -1.077 2.336; H -0.312 0.000 2.665; H -0.279 2.210 1.501; H 0.874 2.491 0.504; H -2.493 0.655 -0.719; H -2.580 -0.717 -0.008", "forms_compared_with_outer_waters": {"about": "Each is from its own search, and as DFT left it. Their free energies are by ωB97M-V and the learned potential's vibrations, and are unsure by about 10 kJ/mol. ", "forms": [{"form": "[Co(NO₂)(H₂O)₄]⁺", "spin": "quartet", "shape": "octahedral", "donors": {"O of NO₂": 2, "H₂O": 4}, "free_energy_kJ_per_mol": 0}, {"form": "[Co(NO₂)(H₂O)₅]⁺", "spin": "quartet", "shape": "octahedral", "donors": {"N of NO₂": 1, "H₂O": 5}, "free_energy_kJ_per_mol": 6}]}, "its_clusters_with_outer_waters": [{"hydrogen_bonds_given_to_the_outer_waters": 8, "hydrogen_bonds_taken_from_them": 3, "ωB97M-V_charge_on_them_e": 0.43, "B3LYP-D4_bonds_to_the_centre_Å": {"O of NO₂": [2.183, 2.238], "H₂O": [2.075, 2.095, 2.103, 2.134]}, "ωB97M-V_chemical_potential_less_that_with_no_outer_waters_kJ_per_mol": -14.2}], "the_first_cluster's_B3LYP-D4_atoms_Å": "Co 0.000 0.000 0.000; O 0.416 0.978 -1.969; N 1.634 1.141 -1.743; O 1.976 0.696 -0.614; O 0.658 -1.909 -0.689; O 0.215 -0.815 1.926; O -0.533 1.902 0.699; O -1.938 -0.686 -0.285; H 0.719 -2.077 -1.671; H 0.090 -2.605 -0.294; H 1.154 -0.969 2.204; H -0.237 -0.368 2.689; H -1.308 1.938 1.311; H 0.209 2.327 1.202; H -2.736 -0.127 -0.042; H -2.061 -1.562 0.125; O 2.847 -1.173 2.487; H 3.158 -1.715 3.228; H 3.140 -1.631 1.663; O -2.620 1.923 2.478; H -2.153 1.361 3.147; H -2.819 2.763 2.918; O 1.140 -2.347 -3.272; H 0.626 -3.053 -3.692; H 2.046 -2.724 -3.143; O 3.581 1.376 1.584; H 3.271 1.198 0.674; H 3.411 0.527 2.048; O -3.996 0.828 0.373; H -4.773 0.291 0.650; H -3.640 1.239 1.193; O 3.333 -2.015 -0.097; H 3.608 -1.122 -0.363; H 2.357 -2.011 -0.263; O 1.480 2.944 2.216; H 2.300 2.416 2.009; H 1.717 3.871 2.062; O -1.012 0.392 4.013; H -1.298 -0.173 4.746; H -0.363 1.046 4.393; O 3.630 -3.297 -2.596; H 3.664 -2.886 -1.702; H 4.371 -2.904 -3.082; O 0.719 2.295 4.766; H 1.505 1.998 5.248; H 1.049 2.572 3.874; O -1.133 -3.110 1.038; H -0.676 -2.485 1.641; H -1.200 -3.951 1.514; O -6.203 -0.729 1.028; H -6.857 -0.272 1.582; H -5.972 -1.524 1.533"}], "run_times": ["a search by a learned potential (OrbMol-v2, with a cheap continuum), with single points by B3LYP-D4 in C-PCM water in PySCF, 4 runs (3 to 22 atoms): 18 to 286 s each on 8 vCPUs (AMD EPYC).", "relaxation of the likeliest forms by B3LYP-D4 in C-PCM water, in PySCF, 3 runs (19 to 22 atoms): 819 to 1,520 s each on 8 vCPUs (AMD EPYC, Intel Xeon).", "a search by a learned potential (OrbMol-v2, with a cheap continuum), with single points and forces by B3LYP-D4 in C-PCM water in PySCF, 2 runs (19 to 22 atoms): 264 to 995 s each on 8 vCPUs (AMD EPYC).", "relaxation of the likeliest forms by B3LYP-D4 in C-PCM water, in PySCF, 2 runs (3 atoms): 17 to 52 s each on 4 vCPUs (AMD EPYC, Intel Xeon).", "vibrations by B3LYP-D4 in C-PCM water, in PySCF, 2 runs (3 atoms): 5 to 14 s each on 4 vCPUs (AMD EPYC, Intel Xeon).", "def2-TZVPD single points in PySCF, in four functionals in SMD water, and in ωB97M-V also in C-PCM and a vacuum, 10 runs (3 to 19 atoms): 11 to 839 s each on 4 vCPUs (AMD EPYC, Intel Xeon).", "vibrations by B3LYP-D4 in C-PCM water, in PySCF, 4 runs (16 to 19 atoms): 251 to 578 s each on 16 vCPUs (AMD EPYC, Intel Xeon).", "a search of outer waters by a learned potential (OrbMol-v2, with a cheap continuum), 8 runs (39 to 55 atoms): 355 to 1,001 s each on 32 vCPUs (AMD EPYC, Intel Xeon).", "relaxation with outer waters by B3LYP-D4 in C-PCM water, in PySCF, 8 runs (39 to 55 atoms): 247 to 1,806 s each on 16 vCPUs (AMD EPYC, Intel Xeon).", "vibrations with outer waters by B3LYP-D4 in C-PCM water, in PySCF, 15 runs (39 to 55 atoms): 815 to 2,348 s each on 32 vCPUs (AMD EPYC, Intel Xeon).", "def2-TZVPD single points in PySCF, in three functionals in SMD water, 4 runs (52 to 55 atoms): 1,372 to 1,831 s each on 16 vCPUs (AMD EPYC).", "def2-TZVPD single points in PySCF, in three functionals in SMD water, 3 runs (39 atoms): 822 to 1,044 s each on 8 vCPUs (AMD EPYC, Intel Xeon).", "def2-TZVPD single points in PySCF, in three functionals in SMD water (55 atoms): 1,260 s on 32 vCPUs (Intel Xeon)."]}